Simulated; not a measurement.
{"formula": "Ag2S", "space_group": "Cmcm", "property": "band gap", "method": {"name": "HSE06, without phonons or spin–orbit coupling, but for the values that name the coupling", "program": "dft", "known_error": "In our tests on 80 compounds of Cu or Ag, HSE06 missed the measured gap by 0.35 eV on average, and was usually too narrow."}, "notes": ["HSE06's band edges were sought on its k-mesh, at points where the ground state's bands lie at or near their edges, and where its own levels pointed to a narrower gap. So a place that symmetry doesn't fix is usually taken from those bands, and is only rough.", "Coordinates of k are in the reciprocal axes of the conventional cell."], "caution": "The crystal's structure or ground state is in some doubt; see the notes after the results.", "values": {"band_gap_eV": 2.09, "gap_type": "indirect", "valence_top_at": "zone-boundary point k = (0.5, 0.5, 0)", "conduction_bottom_at": "near k = (0, 0.09, 0)", "least_direct_gap_eV": 2.25, "least_direct_gap_at": "near k = (0, 0.07, 0)", "band_gap_with_spin_orbit_eV": 2.08}, "measured": ["Measured on Ag2S (α): band gap 0.9 eV (bulk, approximate).", "Measured on Ag2S (P21/c): band gap 1.0 eV (diffuse reflectance spectroscopy).", "Measured on Ag2S (P21/c): band gap 1.0 eV (300 K).", "Measured on Ag2S (P21/c): band gap 1.06 eV.", "Measured on Ag2S (P21/c): band gap 1.1 eV (approximate).", "Measured on Ag2S (α, P21/c): band gap 0.9 eV (bulk, approximate value)."], "structure": {"cell": {"a": 4.76, "b": 6.963, "c": 7.379}, "sites": [["Ag", "4a", 0, 0, 0], ["Ag", "4c", 0, 0.387, 0.25], ["S", "4c", 0, 0.7751, 0.25]], "relaxed_in": "r²SCAN", "starting_structure": "a measured one from the Crystallography Open Database"}, "ground_state": {"method": "r²SCAN", "program": "dft", "energy_above_hull_meV_per_atom": 0, "band_gap_eV": 1.49, "magnetic_order": "none"}, "notes_on_the_results": {"notes": ["The gap with spin–orbit coupling is HSE06's, less the 0.01 eV that the coupling takes from the gap in r²SCAN on this structure.", "The remaining notes are on the crystal's structure and ground state.", "Its volume ends 8% larger than in the measured structure from which it began, which is beyond the usual error.", "The crystal's relaxation began in space group P2_1/c with 12 atoms in the primitive cell, and ended within 0.03 Å of the higher symmetry of space group Cmcm.", "Only estimates put some other structures of this formula higher, so one may still be lower. They rest partly on a stored DFT result in the DFT code's r²SCAN+rVV10, shifted by a fit to the scale of the DFT code's r²SCAN, and partly on a structure that a learned potential relaxed, and DFT didn't."]}, "run_times": {"this_property": ["HSE06 single point with band energies (6 atoms, 144 k-points, bands at 5 k-points): 61 s on 16 vCPUs (AMD EPYC).", "r²SCAN+SOC single point with band energies (6 atoms, 96 k-points, with a search for the band edges): 36 s on 16 vCPUs (AMD EPYC).", "Together these used 26 vCPU-minutes.", "Of these, the runs added for a study of the band edges with spin–orbit coupling used 9.6 vCPU-minutes."]}}